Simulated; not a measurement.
{"step": "CH3NC(CH3)(O)NCH3* → Me-amd* + O*", "abbreviations": {"Me-amd": "N,N'-dimethylacetamidinate, C4H9N2"}, "face": "Ir(111)", "about": "Part of a network of reactions for the thermal atomic layer deposition of Ir on itself. The slab was cut from the crystal at rev-vdW-DF2's lattice (a = 3.859 Å), and is 11.1 Å thick, with its lowest 67% of atoms held. In rev-vdW-DF2's tests of this slab with Cl, CO and an adatom, a finer k-mesh than the energies' moved an energy of adsorption by up to 0.02 eV (1.0%), a wider cell (where the site was the same) by 0.05 eV (2.3%), and more held layers by 0.06 eV (2.9%), where the percentages are of those energies' mean size.", "method": "Plane-wave PAW DFT in our DFT code. rev-vdW-DF2 made the structures and vibrations, from starts that learned potentials proposed, and r²SCAN+rVV10, optB88-vdW and RPBE are single points on those structures. optB88-vdW is close kin to rev-vdW-DF2, so their agreement shows little, and RPBE has no dispersion, so it binds large fragments too weakly. A star marks what is adsorbed. Each fragment is alone in its cell on a clean face, where a film that grows is crowded and rough. Energies are electronic, with no zero-point energy unless they say so. The slab is Ir96, with its lowest 64 atoms held, in a cell of 1.03 nm² by 30 Å, with a dipole correction. Its k-mesh is 2×2 shifted for structures and 3×3 shifted for energies, which are extrapolated from a Gaussian smearing of 0.2 eV. Each energy had a search for lower electronic states. rev-vdW-DF2's also tested for a magnet, and the other methods have spin only where it found one. Wavenumbers are with the slab held still, so by the reduced mass the stretch of a bond to one of its atoms is too low, by up to about half where that atom is much the lighter. Reactants and products are each at their lowest found, and apart, from runs that aren't among those timed here. Atoms count as bonded within 1.22 times the sum of their covalent radii plus 0.1 Å, and hollows of different stacking aren't told apart.", "search": "The learned potential PET-MAD began 18 scans and 40 guesses with the bonds half made, and refined the lowest, which it also tried at 24 other places. Another learned potential climbed from 32 copies of the lowest tops. DFT tried 1 of the lowest paths, and a lower one may exist. Moves between sites and conformers are taken to be faster than the step. One calculator jumped between all these structures, which is the likely cause of any warning on its trajectory's energy.", "known_errors": ["Against 15 barriers of small molecules on Ru, Rh, Ir and NiAl, derived from measurements (three are those of functionals that match molecular beams, one of them RPBE), the mean absolute error was 0.41 eV (46% of the mean size) in rev-vdW-DF2, 0.50 (55%) in r²SCAN+rVV10, 0.35 (39%) in optB88-vdW and 0.16 (18%) in RPBE. On average rev-vdW-DF2 put the 7 from the gas 0.56 eV (77%) too low, the 5 splittings on the surface 0.29 eV (31%) too low and the 3 recombinations 0.28 eV (22%) too high. In rev-vdW-DF2, 29 differences between them of over 0.2 eV (0.87 on average) were 58% off, and 86% had the right sign. So rev-vdW-DF2 missed our pass mark (0.2 eV and 25%, with differences under 50% off and 85% right in sign). RPBE met it. Trends between faces are barely tested. No measured case had a halogen, a precursor or a large ligand, or was on Mo or a silicide.", "A random 162 steps were searched again on PET-MAD alone, about three times as hard and from another seed. In rev-vdW-DF2 its top was over 0.1 eV lower (about 14% of a typical barrier) in 24, and that much higher in 11. Only 10 of the lower ones were converged saddles that lead to the products, and those were at most 0.5 eV lower.", "As a test of the program alone, VASP made r²SCAN+rVV10 single points on the same structures for 1099 steps of smaller fragments without spin. Its barriers differed from our DFT code's by a mean 0.004 eV (0.6% of their mean size), and by at most 0.03."], "outcome": "The top is a saddle that was converged on DFT's forces, with a negative curvature along its mode. DFT relaxations from its two sides gave the structures before and after it. Those could stop at 0.05 eV/Å, so either may be a shelf and no true minimum.", "top_above_the_reactants_eV": {"rev-vdW-DF2": 0.38, "r²SCAN+rVV10": 0.44, "optB88-vdW": 0.36, "RPBE": 0.4, "range": "0.08 eV, 20% of their mean size (0.08 eV without RPBE)"}, "reaction_energy_eV": {"rev-vdW-DF2": -0.91, "r²SCAN+rVV10": -0.99, "optB88-vdW": -0.93, "RPBE": -0.99, "range": "0.08 eV, 8% of their mean size (0.08 eV without RPBE)", "signs": "agree"}, "rates": {"about": "By transition-state theory, at kT/h over the highest in free energy of the top and the two sides, with no tunnelling, diffusion or count of equivalent paths. Where two fragments meet, a constant is per site, and is to be multiplied by both coverages. The adsorbate's atoms vibrate harmonically on a rigid slab, with imaginary modes and those under 50 cm⁻¹ raised to that, which understates the entropy of what is loosely bound.", "°C": [200, 300, 400], "forward": {"rev-vdW-DF2_zero_point_change_to_the_top_eV": -0.01, "rev-vdW-DF2_prefactor_over_the_top_at_300_°C_per_s": "4.3e+12", "log10_rate_constant_per_s": {"rev-vdW-DF2": [8.7, 9.4, 9.9], "r²SCAN+rVV10": [8.0, 8.8, 9.4], "optB88-vdW": [8.9, 9.5, 10.0], "RPBE": [8.4, 9.2, 9.7], "range": [0.9, 0.7, 0.6], "range_without_RPBE": [0.9, 0.7, 0.6]}}, "backward": {"rev-vdW-DF2_zero_point_change_to_the_top_eV": -0.03, "rev-vdW-DF2_prefactor_over_the_top_at_300_°C_per_s": "1.7e+12", "log10_rate_constant_per_s": {"rev-vdW-DF2": [-1.2, 1.2, 2.8], "r²SCAN+rVV10": [-2.7, -0.1, 1.8], "optB88-vdW": [-1.2, 1.1, 2.8], "RPBE": [-2.3, 0.3, 2.0], "range": [1.5, 1.3, 1.0], "range_without_RPBE": [1.5, 1.3, 1.0]}}}, "in_rev-vdW-DF2": {"apart": {"CH3NC(CH3)(O)NCH3*": "N to 1 Ir (×2); O to 1 Ir", "Me-amd*": "N to 1 Ir (×2)", "O*": "O to 3 Ir"}, "along_the_path": {"before": {"eV_against_the_top_on_the_structures_mesh": -0.37, "parting_C6–O11_Å": 1.39, "bonded": "N to 1 Ir (×2); O to 1 Ir"}, "top": {"eV_against_the_top_on_the_structures_mesh": 0.0, "parting_C6–O11_Å": 1.8, "bonded": "N to 1 Ir (×2); O to 1 Ir"}, "after": {"eV_against_the_top_on_the_structures_mesh": -0.4, "parting_C6–O11_Å": 2.67, "bonded": "N to 1 Ir (×2); O to 1 Ir"}}, "at_the_top": {"bonds_to_the_slab_Å": {"N5–Ir(s)": [1.99], "O11–Ir(s)": [1.86], "N12–Ir(s)": [1.99]}, "own_bonds_Å": {"C1–N5": 1.46, "N5–C6": 1.39, "C6–C7": 1.51, "C6–N12": 1.39, "N12–C13": 1.46}, "bader_charge_e": -0.74, "bader_charges_e": {"C1": 0.33, "N5": -0.94, "C6": 0.94, "C7": 0.04, "O11": -0.71, "N12": -0.94, "C13": 0.33}, "work_function_eV": {"clean": 5.75, "with_it": 4.48}, "d_band_centre_of_the_bonded_atoms_when_clean_eV": -2.13, "largest_move_of_a_slab_atom_Å": 0.12, "wavenumbers_cm-1": "438i 64 92 125 162 202 203 210 264 275 311 327 356 408 439 471 525 632 635 809 911 1003 1024 1055 1056 1098 1127 1131 1225 1280 1356 1381 1384 1410 1411 1414 1420 1440 1457 2879 2881 2956 2957 2962 2990 2991 3046 3069", "structure_Å": "C1 0.00 0.00 2.94; H2 -0.22 -0.41 3.93; H3 0.42 1.02 3.04; H4 0.77 -0.63 2.46; N5 -1.19 -0.01 2.09; C6 -2.37 0.50 2.62; C7 -2.37 0.87 4.09; H8 -1.49 1.48 4.32; H9 -3.26 1.47 4.32; H10 -2.36 -0.03 4.73; O11 -2.37 2.18 1.96; N12 -3.55 -0.01 2.08; C13 -4.73 -0.03 2.94; H14 -5.16 0.98 3.06; H15 -5.49 -0.66 2.46; H16 -4.50 -0.45 3.93; Ir(s) -0.97 -0.15 0.11; Ir(s) -2.37 2.31 0.10; Ir(s) -3.76 -0.14 0.11"}}, "run_times": ["a search for a fragment's poses with the learned potential PET-MAD (112 atoms): 723 s on 16 vCPUs (AMD EPYC).", "a search for a step's saddles with the learned potential PET-MAD (112 atoms): 1,575 s on 16 vCPUs (AMD EPYC).", "rev-vdW-DF2 search for a saddle and its ends in our DFT code, with the learned potential PET-MAD choosing the steps (112 atoms): 646 s on 16 vCPUs (Intel Xeon).", "rev-vdW-DF2 relaxation of a slab in our DFT code (96 atoms): 58 s on 16 vCPUs (AMD EPYC).", "rev-vdW-DF2 single point on a slab in our DFT code, with a search for lower electronic states, 3 runs (96 to 112 atoms): 37 to 1,196 s each on 16 vCPUs (AMD EPYC, Intel Xeon).", "r²SCAN+rVV10 single point on a slab in our DFT code, with a search for lower electronic states, 2 runs (96 to 112 atoms): 276 to 930 s each on 16 vCPUs (AMD EPYC, Intel Xeon).", "optB88-vdW single point on a slab in our DFT code, with a search for lower electronic states, 2 runs (96 to 112 atoms): 70 to 92 s each on 16 vCPUs (AMD EPYC).", "RPBE single point on a slab in our DFT code, with a search for lower electronic states, 2 runs (96 to 112 atoms): 52 to 65 s each on 16 vCPUs (AMD EPYC).", "searches for saddles and their ends with a learned potential, and not DFT (112 atoms): 19 s on one shared H100.", "rev-vdW-DF2 force constants of an adsorbate by finite differences in our DFT code, 3 runs (112 atoms): 946 to 3,175 s each on 16 vCPUs (AMD EPYC, Intel Xeon)."]}